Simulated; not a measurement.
{"formula": "Mn3FeN4", "space_group": "I-42m", "property": "band gap", "method": {"name": "HSE06, without phonons or spin–orbit coupling", "program": "dft", "known_error": "In our tests HSE06 and r²SCAN disagreed on which magnets are half-metals, as on Co₂MnSi and Co₂FeSi, and we have no test of one spin's gap against measurement."}, "notes": ["HSE06 exaggerates a metal's splitting of the spins, and can make a half-metal of one that really has no such gap, or no moments.", "The calculation keeps the crystal's symmetry, so it could miss a gap that needs orbitals or charges to order, or atoms to pair.", "The remaining notes are on the crystal's structure and ground state.", "r²SCAN can give a metal moments that are too large, or that the real one lacks, and can choose the wrong order.", "r²SCAN's large moments on Mn made several metals' volumes over 5% too large in our tests."], "values": {"band_gap_eV": 0.0, "gap_of_one_spin_eV": 2.84}, "structure": {"cell": {"a": 4.427, "c": 8.998}, "sites": [["Mn", "2a", 0, 0, 0], ["Mn", "4d", 0, 0.5, 0.25], ["Fe", "2b", 0, 0, 0.5], ["N", "8i", 0.252, 0.252, 0.377]], "relaxed_in": "r²SCAN", "starting_structure": "a calculated one from the Alexandria database"}, "ground_state": {"method": "r²SCAN", "program": "dft", "energy_above_hull_meV_per_atom": 69, "band_gap_eV": 0.0, "magnetic_order": "ferrimagnetic"}, "notes_on_the_results": {"notes": ["The valence and conduction bands overlap, by at least 0.49 eV.", "It is a half-metal in HSE06: the minority spin has a gap of 2.84 eV, with the Fermi level about 1.7 eV above the gap's lower edge.", "In r²SCAN it isn't a half-metal."]}, "run_times": {"this_property": ["HSE06 single point with band energies, 2 runs (8 atoms, 6×6×6 k-mesh, bands at 9 k-points, spin-polarised): 3.5 to 4.2 min each on 16 vCPUs (AMD EPYC).", "PBEsol+U single point, 4 runs (8 atoms, 32 k-points, spin-polarised): 6 to 8 s each on 4 vCPUs (AMD EPYC), summing to 29 s.", "PBEsol+U search for the lowest filling of the orbitals (8 atoms, 32 k-points, spin-polarised, light settings): 5 s on 4 vCPUs (AMD EPYC).", "Together these used 2.1 vCPU-hours."]}}